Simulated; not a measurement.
{"formula": "Cs2NaCrF6", "space_group": "R-3m", "property": "relaxed structure and formation energy", "method": {"name": "r²SCAN+U (U = 1 eV on Cr)", "program": "dft", "known_error": "On oxides and halides with a U in our tests, it missed measured formation enthalpies by 0.03 eV per atom and volumes by 1% on average. Its competing phases and elements may have used any of our builds. Put on one zero, their energies agreed within 0.13 meV per atom in nine of ten, but about one magnetic run in fifty ended in another state."}, "notes": ["A learned potential took the relaxation's first steps, and DFT finished it. No distortion of lower symmetry was looked for, except any that an order of spins or orbitals brings, so the crystal may be unstable against one.", "The hull is built from a list of measured and predicted phases of these elements, in the same method. Most of those were relaxed by a learned potential and then loosely by DFT, which in a few left the potential's cell as it was.", "The energies of the metals with a U, and of O₂, F₂ and Cl₂, each have a shift that is fitted to measured formation enthalpies.", "In our tests on fluorides of Cr and Co, the method favoured the metal's higher valence by about 0.2 eV per metal atom, which bears on the energy above the hull.", "A label such as Cs1 counts that element's sites, in the structure's order.", "The formation energy is relative to bcc Cs, bcc Na, Cr's fitted energy and F₂'s fitted energy.", "Our list of phases has no other structure of this formula, so none was compared.", "In our tests on five chlorides and bromides, the gap in r²SCAN with a U was up to 1.5 eV too narrow. We have tested no fluoride, whose gap may be several eV too narrow.", "r²SCAN+U can choose the wrong magnetic order, or give one to a crystal that really has none."], "caution": "Some of these results are doubtful; see the notes after them.", "values": {"formation_energy_eV_per_atom": -3.137, "energy_above_hull_meV_per_atom": 0, "band_gap_eV": 4.11, "gap_is_direct": true, "least_direct_gap_eV": 4.11, "density_g_per_cm3": 4.45, "volume_Å3_per_atom": 16.96, "magnetic_order": "ferromagnetic", "kind_of_order_is_decided_in_this_method": false, "net_moment_μB_per_formula_unit": 3.0, "dimensions_of_bonding": 3, "is_polar": false, "nearest_neighbours_Å": {"Cr–F": 1.92, "Na–F": 2.25, "Cs–F": 3.11}, "neighbours": {"Cs1": "12 F (3 at 3.11, 6 at 3.13 and 3 at 3.20 Å) [CsF₁₂ anticuboctahedron]", "Cs2": "12 F (3 at 3.12, 6 at 3.16 and 3 at 3.32 Å) [CsF₁₂ cuboctahedron]", "Na": "6 F (3 at 2.25 and 3 at 2.34 Å) [NaF₆ octahedron, angles 69 to 101°]", "Cr1 and Cr2": "6 F at 1.92 to 1.93 Å [CrF₆ octahedron]", "F1 and F2": "1 Cr at 1.92 to 1.93 Å, 1 Na at 2.25 to 2.34 Å and 4 Cs at 3.11 to 3.32 Å"}, "shortest_distances_of_other_pairs_Å": {"Na–Cr": 2.93, "Cs–Na": 3.64, "Cs–Cr": 3.78}, "lowest_mixture_of_other_formulas": [{"formula": "Cs3CrF6", "space_group": "P2_1/c", "share_of_atoms": 0.667, "formation_energy_eV_per_atom": -3.101, "structure_is_by_analogy": true}, {"formula": "Na3CrF6", "space_group": "P2_1/c", "share_of_atoms": 0.333, "formation_energy_eV_per_atom": -3.083, "structure_is_from": "the Materials Project"}], "energy_above_that_mixture_meV_per_atom": -42}, "measured": ["Measured at an unlisted temperature: a = 6.243 Å and c = 30.330 Å (Zeitschrift für Naturforschung B 30, 462, 1975; COD 7221042). The relaxed volume is 0.6% smaller. In the measured cell, the relaxed fractional coordinates put every atom within 0.03 Å of its measured place.", "Measured: volume 16.88 Å³/atom (diffraction).", "Measured: volume 17.06 Å³/atom (diffraction)."], "structure": {"cell": {"a": 6.232, "c": 30.254}, "sites": [["Cs", "6c", 0, 0, 0.1279], ["Cs", "6c", 0, 0, 0.2822], ["Na", "6c", 0, 0, 0.4033], ["Cr", "3a", 0, 0, 0], ["Cr", "3b", 0, 0, 0.5], ["F", "18h", 0.142, 0.858, 0.4617], ["F", "18h", 0.1471, 0.8529, 0.0362]], "relaxed_in": "r²SCAN+U (U = 1 eV on Cr)", "before_relaxation": {"source": "a measured one from the Crystallography Open Database", "space_group": "R-3m", "cell": {"a": 6.243, "c": 30.33}, "sites": [["Cs", "6c", 0, 0, 0.128], ["Cs", "6c", 0, 0, 0.2812], ["Na", "6c", 0, 0, 0.4023], ["Cr", "3a", 0, 0, 0], ["Cr", "3b", 0, 0, 0.5], ["F", "18h", 0.1413, 0.8587, 0.462], ["F", "18h", 0.145, 0.855, 0.0357]]}}, "notes_on_the_results": {"notes": ["The lowest orders that were compared lie within 1 meV per magnetic atom of each other, so in this method the crystal would order only below about 10 K, if at all, unless other pairs of spins couple more strongly.", "Through its 6 F, Na shares a face with 1 Cr, and corners with 3 Cr. Through its 6 F, Cr1 shares corners with 6 Na. Through its 6 F, Cr2 shares faces with 2 Na. That count leaves out Cs.", "The relaxed crystal is itself among the listed phases, one from the Materials Project, and the Materials Project or the COD lists a sample in its space group.", "The magnetic order is undecided, since the lowest states are too close to rank with confidence.", "Occupations of the d shells' natural orbitals, out of 1 for each spin, with U = 1 eV on Cr: Cr1, majority 0.98 × 3, 0.24 × 2 and minority 0.19 × 2, 0.09 × 3; Cr2, majority 0.98 × 3, 0.24 × 2 and minority 0.20 × 2, 0.09 × 3.", "The band gap is direct, at the zone-boundary point k = (0, 0.5, 1). Both edges of the gap belong to the majority spin. The valence bands are as high at the zone-boundary point k = (0, 0, 1.5), to within 0.01 eV. Here k is in the reciprocal axes of the conventional cell."]}, "run_times": {"relaxation_and_ground_state": ["The learned potential PET-OMat, first guess at the structure, which DFT may not use (20 atoms): 10 s on 4 vCPUs (AMD EPYC).", "r²SCAN+U single point, 4 runs (spin-polarised): from 13 s (20 atoms, 32 k-points, light settings) to 27 s (40 atoms, 16 k-points, light settings) on 4 vCPUs (AMD EPYC), summing to 69 s.", "r²SCAN+U single point, 7 runs (spin-polarised): from 13 s (20 atoms, 108 k-points) to 27 s (40 atoms, 54 k-points) on 16 vCPUs, summing to 2.1 min.", "r²SCAN+U relaxation (20 atoms, 32 k-points, spin-polarised, 5 steps): 11 s on 16 vCPUs (AMD EPYC).", "r²SCAN+U single point (20 atoms, 32 k-points, light settings): 26 s on 4 vCPUs (AMD EPYC).", "r²SCAN+U single point with band energies, 2 runs (20 atoms, 108 k-points, spin-polarised): 12 s (bands at 20 k-points) and 13 s (bands at 40 k-points) on 16 vCPUs (AMD EPYC).", "Together these used 50 vCPU-minutes."]}}